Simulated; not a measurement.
{"formula": "Li2BaCaAs2", "space_group": "P-3m1", "property": "spin–orbit splittings at the band edges", "method": {"name": "r²SCAN with spin–orbit coupling", "program": "dft", "known_error": "In our tests on 11 semiconductors with no atom heavier than tellurium, r²SCAN's split-off energies were typically 5% under the measured ones (in Carrier and Wei, arXiv:cond-mat/0403409), while its gaps are usually too narrow, and its spin splittings have had only one test against measurement (Sakano et al., arXiv:1205.3005)."}, "notes": ["The bands, and so the gap, were made self-consistent with spin–orbit coupling, with no atom moved.", "The crystal has an inversion, which with time reversal keeps every level twofold, so no band's spins are split."], "structure": {"cell": {"a": 4.536, "c": 7.955}, "sites": [["Li", "2d", "1/3", "2/3", 0.3218], ["Ba", "1a", 0, 0, 0], ["Ca", "1b", 0, 0, 0.5], ["As", "2d", "1/3", "2/3", 0.7171]], "relaxed_in": "r²SCAN", "starting_structure": "a calculated one from the Alexandria database"}, "values": {"r²SCAN_gap_without_the_coupling_eV": 0.99, "r²SCAN_gap_with_the_coupling_eV": 0.95, "valence_top_at": "Γ", "conduction_bottom_at": "M", "valence_split_off_energy_eV": 0.28, "valence_spin_splitting_meV": 0, "valence_spin_splitting_coefficient_α_eV_Å": 0, "conduction_spin_splitting_meV": 0, "conduction_spin_splitting_coefficient_α_eV_Å": 0}, "ground_state": {"method": "r²SCAN", "program": "dft", "energy_above_hull_meV_per_atom": 4, "magnetic_order": "none"}, "notes_on_the_results": {"notes": ["Without the coupling, the valence edge at Γ has three levels within 246 meV. With it, the second pair of levels there lies 202 meV lower than the first, and the third 432 meV lower. That fits one threefold level which the crystal field has split, with a split-off energy of 280 meV, though the levels' orbitals weren't examined.", "Without the coupling, the conduction edge isn't a threefold level that lies clear of the other bands, so it gets no split-off energy.", "The remaining notes are on the crystal's structure and ground state.", "At its size, the gap in r²SCAN is typically 20 to 40% too narrow, by our tests, and can be under half the real one."]}, "run_times": {"this_property": ["r²SCAN+SOC single point with band energies (6 atoms, 144 k-points, with a search for the band edges over many further k-points): 7 s on 16 vCPUs (AMD EPYC)."]}}